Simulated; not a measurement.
{"fragment": "CH2NH", "formula": "CH3N", "face": "tetragonal MoSi₂(112)", "about": "Part of a network of reactions for the thermal atomic layer deposition of MoSi2 on itself. The slab was cut from the crystal at rev-vdW-DF2's lattice (a = 3.215, c = 7.867 Å), and is 8.3 Å thick, with its lowest 57% of atoms held and Si outermost. In rev-vdW-DF2 it had the lowest surface energy of 19 endings of 9 low-index faces that aren't polar, each in its smallest cell, at chemical potentials midway between those of the film's equilibria with its two neighbouring solids. In rev-vdW-DF2's tests of this slab with Cl, CO and an adatom, a finer k-mesh than the energies' moved an energy of adsorption by up to 0.02 eV (1.8%), a wider cell (where the site was the same) by 0.03 eV (2.3%), and more held layers by 0.09 eV (7.4%), where the percentages are of those energies' mean size. Its outer atoms shift off their symmetric places, in patterns that lie within 0.02 eV a cell of one another. The film is taken to be this form of the crystal, though it may grow in another, or be amorphous.", "method": "Plane-wave PAW DFT. rev-vdW-DF2 made the structures and vibrations, from starts that learned potentials proposed, and r²SCAN+rVV10, optB88-vdW and RPBE are single points on those structures. optB88-vdW is close kin to rev-vdW-DF2, so their agreement shows little, and RPBE has no dispersion, so it binds large fragments too weakly. A star marks what is adsorbed. Each fragment is alone in its cell on a clean face, where a film that grows is crowded and rough. Energies are electronic, with no zero-point energy unless they say so. The slab is Mo24Si60, with its lowest 48 atoms held, in a cell of 1.24 nm² by 25 Å, with a dipole correction. Its k-mesh is 2×2 shifted for structures and 3×3 for energies, which are extrapolated from a Gaussian smearing of 0.2 eV. Each energy had a search for lower electronic states. rev-vdW-DF2's also tested for a magnet, and the other methods have spin only where it found one. Free molecules and solids were relaxed in rev-vdW-DF2 too, in cells and meshes of their own, and each method has one cutoff for them and the slab. Atoms count as bonded within 1.22 times the sum of their covalent radii plus 0.1 Å, and hollows of different stacking aren't told apart. Wavenumbers are with the slab held still, so by the reduced mass the stretch of a bond to one of its atoms is too low, by up to about half where that atom is much the lighter.", "search": "The learned potential PET-MAD relaxed 40 starts, which were made by docking it at random sites. It then tried 16 changes to the lowest. Another learned potential relaxed 96 more starts. DFT relaxed 4 of the proposed structures.", "known_errors": ["Against 9 binding energies of H, O and small molecules on Ru, Rh and Ir, derived from measurements, the mean absolute error was 0.33 eV (29% of the mean size) in rev-vdW-DF2, 0.49 (43%) in r²SCAN+rVV10, 0.33 (29%) in optB88-vdW and 0.29 (25%) in RPBE. In rev-vdW-DF2, all of them were too strong. RPBE's error is mostly that of NH₃ and two alkanes, which it binds too weakly or not at all. In rev-vdW-DF2, 7 differences between them of over 0.2 eV (0.61 on average) were 25% off, and 100% had the right sign. So rev-vdW-DF2 missed our pass mark (0.2 eV and 25%, with differences under 50% off and 85% right in sign). Trends between faces are barely tested. No measured case had a halogen, a precursor or a large ligand, or was on Mo or a compound.", "A random 75 early fragments were searched again, about three times as hard and from another seed. In rev-vdW-DF2 that found a state over 0.1 eV lower (3% of a mean formation energy) in 6 of them, by at most 0.8 eV. The larger ones among them had had about 50 to 65 starts on PET-MAD, where later ones have 112."], "adsorption_energy_eV": {"reaction": "CH2NH(g) → CH2NH*", "rev-vdW-DF2": -1.76, "r²SCAN+rVV10": -1.97, "optB88-vdW": -1.76, "RPBE": -1.12, "range": "0.85 eV, 51% of their mean size (0.21 eV without RPBE)", "signs": "agree"}, "formation_energy_eV": {"reaction": "CH4(g) + NH3(g) → CH2NH* + 2 H2(g)", "rev-vdW-DF2": 0.65, "r²SCAN+rVV10": 0.71, "optB88-vdW": 0.59, "RPBE": 1.34, "range": "0.75 eV, 91% of their mean size (0.12 eV without RPBE)", "signs": "agree"}, "desorption": {"about": "Whole, by detailed balance with an ideal gas, assuming that every collision sticks with no barrier, on 15 sites a nm². It may react sooner. The adsorbate's atoms vibrate harmonically on a rigid slab, with imaginary modes and those under 50 cm⁻¹ raised to that, which understates the entropy of what is loosely bound.", "°C": [200, 300, 400], "rev-vdW-DF2_zero_point_change_on_adsorbing_eV": 0.07, "free_energy_of_adsorption_at_10_Pa_eV": {"rev-vdW-DF2": [-0.43, -0.16, 0.1], "r²SCAN+rVV10": [-0.65, -0.38, -0.12], "optB88-vdW": [-0.43, -0.17, 0.1], "RPBE": [0.21, 0.48, 0.74]}, "log10_rate_constant_per_s": {"rev-vdW-DF2": [-0.4, 2.7, 4.8], "r²SCAN+rVV10": [-2.7, 0.8, 3.2], "optB88-vdW": [-0.4, 2.7, 4.8], "RPBE": [6.4, 8.3, 9.6], "range": [9.1, 7.5, 6.4], "range_without_RPBE": [2.3, 1.9, 1.6]}}, "in_rev-vdW-DF2": {"bonded": "C to 1 Si; N to 1 Si", "bonds_to_the_slab_Å": {"C1–Si(s)": [1.93], "N4–Si(s)": [1.75]}, "own_bonds_Å": {"C1–H2": 1.1, "C1–H3": 1.1, "C1–N4": 1.47, "N4–H5": 1.02}, "bader_charge_e": -1.31, "bader_charges_e": {"C1": -0.28, "H2": 0.02, "H3": 0.02, "N4": -1.42, "H5": 0.36}, "work_function_eV": {"clean": 4.58, "with_it": 4.3}, "largest_move_of_a_slab_atom_Å": 0.55, "wavenumbers_cm-1": "124 175 296 393 525 602 722 1003 1100 1144 1278 1406 2909 2977 3380", "poses_and_their_eV_above_it_on_the_structures_mesh": [["C to 1 Si; N to 1 Si", 0.0], ["C to 1 Si; N to 1 Mo and 1 Si", 0.03], ["C to 1 Si; N to 1 Mo and 1 Si", 0.29], ["C to 1 Si; N to 1 Si", 0.34]], "structure_Å": "C1 0.00 0.00 1.75; H2 -0.21 -0.87 2.40; H3 0.61 0.73 2.30; N4 -1.23 0.63 1.26; H5 -1.54 1.46 1.77; Si(s) 0.88 -0.51 0.10; Si(s) -1.93 0.25 -0.30"}, "run_times": ["a search for a fragment's poses with the learned potential PET-MAD (89 atoms): 186 s on 16 vCPUs (AMD EPYC).", "relaxations with a learned potential, and not DFT (89 atoms): 24 s on one shared H100.", "rev-vdW-DF2 relaxation of a slab, 5 runs (84 to 89 atoms): 23 to 190 s each on 16 vCPUs (AMD EPYC).", "rev-vdW-DF2 single point on a slab, with a search for lower electronic states, 4 runs (84 to 89 atoms): 16 to 302 s each on 16 vCPUs (AMD EPYC).", "r²SCAN+rVV10 single point on a slab, with a search for lower electronic states, 2 runs (84 to 89 atoms): 92 to 161 s each on 16 vCPUs (AMD EPYC).", "optB88-vdW single point on a slab, with a search for lower electronic states, 2 runs (84 to 89 atoms): 29 to 49 s each on 16 vCPUs (AMD EPYC).", "RPBE single point on a slab, with a search for lower electronic states, 2 runs (84 to 89 atoms): 41 to 44 s each on 16 vCPUs (AMD EPYC).", "rev-vdW-DF2 force constants of an adsorbate by finite differences in the DFT code (89 atoms): 539 s on 16 vCPUs (AMD EPYC)."]}